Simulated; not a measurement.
{"material": "amorphous P₂Sn₂O₉ on 4H-SiC", "family": "amorphous insulators on GaN and silicon carbide", "design": {"channel": "4H-SiC", "host": "Sn", "guest": "P", "share": 0.5, "nitrogen": 0}, "what": "one periodic stack of amorphous P₂Sn₂O₉ and 4H-SiC(0001), with two interfaces", "formula": "Sn16C120H24O84P16Si120", "method": "Quenched from the melt with the learned potential PET-MAD, and partly relaxed in r²SCAN with the channel's inner planes held. The barriers use this stack's line-up, HSE06 edges for the channel, and dielectric-dependent PBE0 edges for the vibrating glass. The channel is two mirrored halves, whose backs are capped with hydrogen and face each other across a gap.", "check_against_measurements": {"summary": "Barriers for holes were compared with 18 photoemission values from three groups, mostly of simple oxides on GaN. A change of insulator within one group's values was 0.63 eV off, against 1.03 eV for predicting no change, but among the metal oxides alone it was hardly better than predicting no change. Barriers for electrons failed the same check (1.6 eV off, no better than no change), and oxynitrides, the interface's own dipole and the other properties are unchecked.", "properties": {"barrier for holes": {"bar": "missed, with an error in a change of 0.63 eV, where 0.5 was allowed and predicting no change gives 1.03", "least_change_taken_as_resolved": "0.65 eV"}}, "failed": {"barrier for electrons": "an error in a change of 1.63 eV, against a bar of 0.50 and 1.60 for predicting no change"}}, "known_limit": "Against 12 measured cases on GaN and SiC, ten of this method's conduction edges were within about 0.8 eV, as often high as low. MgO's was about 3 eV too low, and that of an oxide of Al and Ti 1.5 eV too high. So a change in the barrier for electrons between insulators was no better than predicting none.", "caveats": ["By our own rule, a cell is partly crystallised if its cations' strongest Bragg peak is over half a perfect crystal's. Glassy ones have 0.15 to 0.4 of it, and some lie between.", "The hybrid's gaps of these glasses can miss those of real films by about 2 eV either way. Silica's is 9.9 eV against a measured 8.9 (Afanas'ev and Stesmans, 2000), and MgO's barriers on GaN are 2.3 eV for holes and 0.1 for electrons, against a measured 1.2 and 2.8 (Supardan and colleagues, 2019)."], "quench_ps": 13.8, "partly_crystallised": false, "strongest_bragg_peak_of_the_cations": 0.232, "barriers_ev": {"electrons": null, "holes": null}, "r2scan_gap_at_one_k_point_ev": 0.007, "largest_force_left_ev_angstrom": 0.301, "structure_from_learned_potential": {"lattice_angstrom": [[9.228, 5.328, 0.0], [-9.228, 5.328, 0.0], [0.0, 0.0, 46.619]], "sites_fractional": [["Si", 0.002, 0.5083, 0.5874], ["Si", 0.1609, 0.8433, 0.5902], ["Si", 0.9966, 0.0005, 0.5868], ["Si", 0.1613, 0.3317, 0.5874], ["Si", 0.3234, 0.6622, 0.5909], ["Si", 0.3335, 0.1762, 0.5888], ["Si", 0.4984, 0.5029, 0.5857], ["Si", 0.6638, 0.8316, 0.5865], ["Si", 0.4948, 0.0007, 0.5887], ["Si", 0.672, 0.3323, 0.5889], ["Si", 0.825, 0.6636, 0.5856], ["Si", 0.8292, 0.1689, 0.5871], ["C", 0.1671, 0.6768, 0.5752], ["C", 0.3295, 0.0046, 0.5756], ["C", 0.1636, 0.1667, 0.5739], ["C", 0.3294, 0.4993, 0.5745], ["C", 0.4948, 0.8312, 0.5763], ["C", 0.5051, 0.3372, 0.5751], ["C", 0.6631, 0.6678, 0.5718], ["C", 0.8302, 0.0017, 0.5747], ["C", 0.6626, 0.1652, 0.5739], ["C", 0.8316, 0.5005, 0.5741], ["C", 0.9938, 0.8323, 0.5743], ["C", 0.997, 0.3362, 0.5742], ["Si", 0.1674, 0.6695, 0.5346], ["Si", 0.3323, 0.0004, 0.5346], ["Si", 0.1664, 0.1667, 0.5337], ["Si", 0.3324, 0.5002, 0.534], ["Si", 0.4982, 0.8324, 0.5347], ["Si", 0.5014, 0.3337, 0.5341], ["Si", 0.6659, 0.6667, 0.5325], ["Si", 0.8329, 0.0005, 0.5337], ["Si", 0.6657, 0.1665, 0.5337], ["Si", 0.8328, 0.4996, 0.5337], ["Si", 0.9996, 0.8329, 0.5337], ["Si", 0.9996, 0.3339, 0.5338], ["C", 0.1667, 0.5, 0.5204], ["C", 0.3333, 0.8333, 0.5204], ["C", 0.1667, 1.0, 0.5204], ["C", 0.3333, 0.3333, 0.5204], ["C", 0.5, 0.6667, 0.5204], ["C", 0.5, 0.1667, 0.5204], ["C", 0.6667, 0.5, 0.5204], ["C", 0.8333, 0.8333, 0.5204], ["C", 0.6667, 1.0, 0.5204], ["C", 0.8333, 0.3333, 0.5204], ["C", 0.0, 0.6667, 0.5204], ["C", 0.0, 0.1667, 0.5204], ["Si", 0.1667, 0.5, 0.4798], ["Si", 0.3333, 0.8333, 0.4798], ["Si", 0.1667, 1.0, 0.4798], ["Si", 0.3333, 0.3333, 0.4798], ["Si", 0.5, 0.6667, 0.4798], ["Si", 0.5, 0.1667, 0.4798], ["Si", 0.6667, 0.5, 0.4798], ["Si", 0.8333, 0.8333, 0.4798], ["Si", 0.6667, 1.0, 0.4798], ["Si", 0.8333, 0.3333, 0.4798], ["Si", 0.0, 0.6667, 0.4798], ["Si", 0.0, 0.1667, 0.4798], ["C", 0.1667, 0.6667, 0.4663], ["C", 0.3333, 0.0, 0.4663], ["C", 0.1667, 0.1667, 0.4663], ["C", 0.3333, 0.5, 0.4663], ["C", 0.5, 0.8333, 0.4663], ["C", 0.5, 0.3333, 0.4663], ["C", 0.6667, 0.6667, 0.4663], ["C", 0.8333, 0.0, 0.4663], ["C", 0.6667, 0.1667, 0.4663], ["C", 0.8333, 0.5, 0.4663], ["C", 0.0, 0.8333, 0.4663], ["C", 0.0, 0.3333, 0.4663], ["Si", 0.1667, 0.6667, 0.4258], ["Si", 0.3333, 0.0, 0.4258], ["Si", 0.1667, 0.1667, 0.4258], ["Si", 0.3333, 0.5, 0.4258], ["Si", 0.5, 0.8333, 0.4258], ["Si", 0.5, 0.3333, 0.4258], ["Si", 0.6667, 0.6667, 0.4258], ["Si", 0.8333, 0.0, 0.4258], ["Si", 0.6667, 0.1667, 0.4258], ["Si", 0.8333, 0.5, 0.4258], ["Si", 0.0, 0.8333, 0.4258], ["Si", 0.0, 0.3333, 0.4258], ["C", 1.0, 0.5, 0.4124], ["C", 0.1667, 0.8333, 0.4124], ["C", 0.0, 0.0, 0.4124], ["C", 0.1667, 0.3333, 0.4124], ["C", 0.3333, 0.6667, 0.4124], ["C", 0.3333, 0.1667, 0.4124], ["C", 0.5, 0.5, 0.4124], ["C", 0.6667, 0.8333, 0.4124], ["C", 0.5, 1.0, 0.4124], ["C", 0.6667, 0.3333, 0.4124], ["C", 0.8333, 0.6667, 0.4124], ["C", 0.8333, 0.1667, 0.4124], ["Si", 1.0, 0.5, 0.3718], ["Si", 0.1667, 0.8333, 0.3718], ["Si", 0.0, 0.0, 0.3718], ["Si", 0.1667, 0.3333, 0.3718], ["Si", 0.3333, 0.6667, 0.3718], ["Si", 0.3333, 0.1667, 0.3718], ["Si", 0.5, 0.5, 0.3718], ["Si", 0.6667, 0.8333, 0.3718], ["Si", 0.5, 1.0, 0.3718], ["Si", 0.6667, 0.3333, 0.3718], ["Si", 0.8333, 0.6667, 0.3718], ["Si", 0.8333, 0.1667, 0.3718], ["C", 0.1667, 0.6667, 0.3583], ["C", 0.3333, 0.0, 0.3583], ["C", 0.1667, 0.1667, 0.3583], ["C", 0.3333, 0.5, 0.3583], ["C", 0.5, 0.8333, 0.3583], ["C", 0.5, 0.3333, 0.3583], ["C", 0.6667, 0.6667, 0.3583], ["C", 0.8333, 0.0, 0.3583], ["C", 0.6667, 0.1667, 0.3583], ["C", 0.8333, 0.5, 0.3583], ["C", 0.0, 0.8333, 0.3583], ["C", 0.0, 0.3333, 0.3583], ["H", 0.1667, 0.6667, 0.3353], ["H", 0.3333, 0.0, 0.3353], ["H", 0.1667, 0.1667, 0.3353], ["H", 0.3333, 0.5, 0.3353], ["H", 0.5, 0.8333, 0.3353], ["H", 0.5, 0.3333, 0.3353], ["H", 0.6667, 0.6667, 0.3353], ["H", 0.8333, 0.0, 0.3353], ["H", 0.6667, 0.1667, 0.3353], ["H", 0.8333, 0.5, 0.3353], ["H", 0.0, 0.8333, 0.3353], ["H", 0.0, 0.3333, 0.3353], ["Si", 0.0013, 0.5025, 0.0005], ["Si", 0.1716, 0.8369, 0.0005], ["Si", 0.0005, 0.9971, 0.9986], ["Si", 0.1617, 0.3351, 0.9989], ["Si", 0.3359, 0.6694, 0.0002], ["Si", 0.3389, 0.1776, 0.9981], ["Si", 0.5011, 0.4994, 0.9992], ["Si", 0.6682, 0.839, 0.9981], ["Si", 0.5024, 0.0045, 0.001], ["Si", 0.6736, 0.3414, 0.0006], ["Si", 0.8417, 0.6683, 0.0002], ["Si", 0.8335, 0.1663, 0.0006], ["C", 0.1691, 0.669, 0.0141], ["C", 0.3364, 0.0081, 0.013], ["C", 0.1675, 0.1687, 0.0118], ["C", 0.334, 0.5002, 0.0128], ["C", 0.5026, 0.8365, 0.014], ["C", 0.5028, 0.3366, 0.0139], ["C", 0.6691, 0.6695, 0.0114], ["C", 0.8355, 0.0007, 0.0133], ["C", 0.6691, 0.17, 0.0139], ["C", 0.8376, 0.5039, 0.0151], ["C", 0.0044, 0.836, 0.0141], ["C", 0.9981, 0.334, 0.0142], ["Si", 0.1669, 0.667, 0.054], ["Si", 0.3338, 0.0021, 0.0536], ["Si", 0.1668, 0.1668, 0.0529], ["Si", 0.3334, 0.4997, 0.0534], ["Si", 0.5007, 0.8338, 0.0539], ["Si", 0.5, 0.3336, 0.0539], ["Si", 0.6668, 0.6672, 0.0529], ["Si", 0.8337, 0.9999, 0.0536], ["Si", 0.6672, 0.1672, 0.054], ["Si", 0.8342, 0.5008, 0.0545], ["Si", 0.0007, 0.8338, 0.0539], ["Si", 0.9996, 0.3332, 0.054], ["C", 0.1667, 0.5, 0.0674], ["C", 0.3333, 0.8333, 0.0674], ["C", 0.1667, 1.0, 0.0674], ["C", 0.3333, 0.3333, 0.0674], ["C", 0.5, 0.6667, 0.0674], ["C", 0.5, 0.1667, 0.0674], ["C", 0.6667, 0.5, 0.0674], ["C", 0.8333, 0.8333, 0.0674], ["C", 0.6667, 1.0, 0.0674], ["C", 0.8333, 0.3333, 0.0674], ["C", 0.0, 0.6667, 0.0674], ["C", 0.0, 0.1667, 0.0674], ["Si", 0.1667, 0.5, 0.108], ["Si", 0.3333, 0.8333, 0.108], ["Si", 0.1667, 1.0, 0.108], ["Si", 0.3333, 0.3333, 0.108], ["Si", 0.5, 0.6667, 0.108], ["Si", 0.5, 0.1667, 0.108], ["Si", 0.6667, 0.5, 0.108], ["Si", 0.8333, 0.8333, 0.108], ["Si", 0.6667, 1.0, 0.108], ["Si", 0.8333, 0.3333, 0.108], ["Si", 0.0, 0.6667, 0.108], ["Si", 0.0, 0.1667, 0.108], ["C", 0.1667, 0.6667, 0.1215], ["C", 0.3333, 0.0, 0.1215], ["C", 0.1667, 0.1667, 0.1215], ["C", 0.3333, 0.5, 0.1215], ["C", 0.5, 0.8333, 0.1215], ["C", 0.5, 0.3333, 0.1215], ["C", 0.6667, 0.6667, 0.1215], ["C", 0.8333, 0.0, 0.1215], ["C", 0.6667, 0.1667, 0.1215], ["C", 0.8333, 0.5, 0.1215], ["C", 0.0, 0.8333, 0.1215], ["C", 0.0, 0.3333, 0.1215], ["Si", 0.1667, 0.6667, 0.162], ["Si", 0.3333, 0.0, 0.162], ["Si", 0.1667, 0.1667, 0.162], ["Si", 0.3333, 0.5, 0.162], ["Si", 0.5, 0.8333, 0.162], ["Si", 0.5, 0.3333, 0.162], ["Si", 0.6667, 0.6667, 0.162], ["Si", 0.8333, 0.0, 0.162], ["Si", 0.6667, 0.1667, 0.162], ["Si", 0.8333, 0.5, 0.162], ["Si", 0.0, 0.8333, 0.162], ["Si", 0.0, 0.3333, 0.162], ["C", 1.0, 0.5, 0.1754], ["C", 0.1667, 0.8333, 0.1754], ["C", 0.0, 0.0, 0.1754], ["C", 0.1667, 0.3333, 0.1754], ["C", 0.3333, 0.6667, 0.1754], ["C", 0.3333, 0.1667, 0.1754], ["C", 0.5, 0.5, 0.1754], ["C", 0.6667, 0.8333, 0.1754], ["C", 0.5, 1.0, 0.1754], ["C", 0.6667, 0.3333, 0.1754], ["C", 0.8333, 0.6667, 0.1754], ["C", 0.8333, 0.1667, 0.1754], ["Si", 1.0, 0.5, 0.216], ["Si", 0.1667, 0.8333, 0.216], ["Si", 0.0, 0.0, 0.216], ["Si", 0.1667, 0.3333, 0.216], ["Si", 0.3333, 0.6667, 0.216], ["Si", 0.3333, 0.1667, 0.216], ["Si", 0.5, 0.5, 0.216], ["Si", 0.6667, 0.8333, 0.216], ["Si", 0.5, 1.0, 0.216], ["Si", 0.6667, 0.3333, 0.216], ["Si", 0.8333, 0.6667, 0.216], ["Si", 0.8333, 0.1667, 0.216], ["C", 0.1667, 0.6667, 0.2296], ["C", 0.3333, 0.0, 0.2296], ["C", 0.1667, 0.1667, 0.2296], ["C", 0.3333, 0.5, 0.2296], ["C", 0.5, 0.8333, 0.2296], ["C", 0.5, 0.3333, 0.2296], ["C", 0.6667, 0.6667, 0.2296], ["C", 0.8333, 0.0, 0.2296], ["C", 0.6667, 0.1667, 0.2296], ["C", 0.8333, 0.5, 0.2296], ["C", 0.0, 0.8333, 0.2296], ["C", 0.0, 0.3333, 0.2296], ["H", 0.1667, 0.6667, 0.2525], ["H", 0.3333, 0.0, 0.2525], ["H", 0.1667, 0.1667, 0.2525], ["H", 0.3333, 0.5, 0.2525], ["H", 0.5, 0.8333, 0.2525], ["H", 0.5, 0.3333, 0.2525], ["H", 0.6667, 0.6667, 0.2525], ["H", 0.8333, 0.0, 0.2525], ["H", 0.6667, 0.1667, 0.2525], ["H", 0.8333, 0.5, 0.2525], ["H", 0.0, 0.8333, 0.2525], ["H", 0.0, 0.3333, 0.2525], ["P", 0.9347, 0.0912, 0.8954], ["Sn", 0.9268, 0.2031, 0.829], ["O", 0.6714, 0.8562, 0.9634], ["Sn", 0.1245, 0.4982, 0.6511], ["O", 0.9452, 0.8161, 0.6624], ["O", 0.7392, 0.1517, 0.8426], ["O", 0.8604, 0.0937, 0.7255], ["O", 0.9795, 0.984, 0.9059], ["O", 0.1679, 0.1164, 0.7556], ["O", 0.104, 0.5956, 0.8167], ["O", 0.1512, 0.067, 0.664], ["O", 0.1266, 0.3472, 0.8231], ["O", 0.4386, 0.2637, 0.7655], ["O", 0.2099, 0.4074, 0.6747], ["O", 0.2725, 0.3768, 0.7707], ["O", 0.5196, 0.8682, 0.6626], ["P", 0.4875, 0.3666, 0.7071], ["O", 0.8149, 0.1661, 0.6224], ["O", 0.2731, 0.6989, 0.766], ["O", 0.9265, 0.5596, 0.894], ["P", 0.9094, 0.4387, 0.7536], ["O", 0.3373, 0.3193, 0.7229], ["O", 0.4155, 0.62, 0.8046], ["O", 0.8115, 0.3165, 0.9219], ["Sn", 0.3068, 0.8022, 0.9401], ["O", 0.5319, 0.2538, 0.7131], ["O", 0.3405, 0.6744, 0.9658], ["O", 0.5434, 0.351, 0.9226], ["O", 0.1653, 0.622, 0.9169], ["O", 0.5526, 0.5974, 0.8466], ["Sn", 0.1998, 0.5105, 0.7932], ["O", 0.8977, 0.3476, 0.6622], ["Sn", 0.9893, 0.3416, 0.9406], ["O", 0.1451, 0.8774, 0.6252], ["P", 0.2882, 0.8426, 0.7758], ["O", 0.9991, 0.4988, 0.9659], ["O", 0.4097, 0.2202, 0.8217], ["O", 0.3567, 0.966, 0.7543], ["O", 0.3218, 0.3645, 0.9225], ["O", 0.3427, 0.8812, 0.8072], ["P", 0.4903, 0.9865, 0.6575], ["O", 0.5007, 0.0038, 0.9661], ["O", 0.8871, 0.0568, 0.7983], ["O", 0.7705, 0.3169, 0.7425], ["O", 0.1109, 0.6332, 0.68], ["O", 0.1405, 0.3337, 0.9648], ["O", 0.6255, 0.5737, 0.7956], ["P", 0.7864, 0.9054, 0.7871], ["O", 0.0979, 0.8102, 0.9145], ["O", 0.66, 0.8291, 0.7113], ["O", 0.8675, 0.6664, 0.9661], ["O", 0.1301, 0.8264, 0.7802], ["O", 0.7882, 0.6486, 0.6207], ["O", 0.649, 0.1444, 0.6637], ["Sn", 0.8109, 0.577, 0.8065], ["O", 0.6168, 0.1368, 0.7868], ["O", 0.3542, 0.2116, 0.9624], ["Sn", 0.1451, 0.7883, 0.8302], ["Sn", 0.2624, 0.2792, 0.6539], ["Sn", 0.6536, 0.0049, 0.9388], ["O", 0.0035, 0.5222, 0.6214], ["O", 0.7026, 0.3251, 0.6241], ["O", 0.4928, 0.0137, 0.6227], ["O", 0.8819, 0.5557, 0.7677], ["O", 0.3416, 0.2108, 0.6223], ["O", 0.6888, 0.9036, 0.7626], ["O", 0.014, 0.5166, 0.7271], ["O", 0.1499, 0.3263, 0.6221], ["O", 0.476, 0.8972, 0.9153], ["O", 0.9933, 0.9793, 0.9642], ["O", 0.8697, 0.5994, 0.6997], ["O", 0.6831, 0.3579, 0.967], ["P", 0.7694, 0.2508, 0.6442], ["O", 0.4508, 0.3582, 0.6751], ["P", 0.3389, 0.1305, 0.849], ["O", 0.9393, 0.7379, 0.8302], ["O", 0.7758, 0.0364, 0.9044], ["P", 0.3045, 0.2689, 0.7563], ["P", 0.0815, 0.6762, 0.897], ["O", 0.1732, 0.7345, 0.8703], ["Sn", 0.057, 0.9023, 0.7493], ["O", 0.741, 0.4037, 0.8283], ["P", 0.7123, 0.9718, 0.7285], ["Sn", 0.7651, 0.7179, 0.7018], ["Sn", 0.931, 0.8238, 0.9342], ["P", 0.5577, 0.6397, 0.8158], ["O", 0.6728, 0.8048, 0.6217], ["O", 0.4596, 0.0986, 0.8596], ["O", 0.3767, 0.007, 0.6705], ["Sn", 0.3256, 0.4199, 0.875], ["O", 0.4952, 0.4818, 0.9638], ["O", 0.7615, 0.653, 0.9176], ["O", 0.1956, 0.9896, 0.8433], ["O", 0.9917, 0.9925, 0.6219], ["O", 0.8777, 0.8373, 0.7784], ["O", 0.9966, 0.3935, 0.7727], ["P", 0.4267, 0.3507, 0.9415], ["Sn", 0.5546, 0.156, 0.7486], ["O", 0.8286, 0.16, 0.9649], ["O", 0.9563, 0.1028, 0.8631], ["Sn", 0.5966, 0.1977, 0.8248], ["O", 0.9236, 0.8841, 0.7203], ["O", 0.5917, 0.0104, 0.7271], ["Sn", 0.7626, 0.4721, 0.9296], ["O", 0.1841, 0.8441, 0.966], ["O", 0.5191, 0.5311, 0.6213], ["O", 0.6773, 0.8148, 0.812], ["O", 0.2987, 0.6379, 0.6248], ["O", 0.5966, 0.5206, 0.7166], ["P", 0.6604, 0.6632, 0.6338], ["O", 0.3066, 0.2184, 0.8709], ["P", 0.0599, 0.934, 0.6453], ["O", 0.0328, 0.2452, 0.908], ["O", 0.1131, 0.784, 0.7213], ["O", 0.6505, 0.6533, 0.6652], ["P", 0.0268, 0.6406, 0.7057]]}, "structure_after_r2scan": {"lattice_angstrom": [[9.228, 5.328, 0.0], [-9.228, 5.328, 0.0], [0.0, 0.0, 46.619]], "sites_fractional": [["Si", 0.0027, 0.5041, 0.5876], ["Si", 0.1607, 0.8382, 0.5899], ["Si", 0.9972, 0.997, 0.5871], ["Si", 0.162, 0.3284, 0.5875], ["Si", 0.3249, 0.6595, 0.5907], ["Si", 0.3345, 0.1724, 0.5886], ["Si", 0.4982, 0.4994, 0.5857], ["Si", 0.664, 0.828, 0.5867], ["Si", 0.4956, 0.9965, 0.5885], ["Si", 0.6728, 0.33, 0.5886], ["Si", 0.8258, 0.6608, 0.5855], ["Si", 0.8298, 0.1652, 0.5867], ["C", 0.1673, 0.6731, 0.5753], ["C", 0.3305, 0.0011, 0.5759], ["C", 0.164, 0.1635, 0.5742], ["C", 0.3297, 0.4964, 0.5745], ["C", 0.496, 0.8287, 0.5762], ["C", 0.5055, 0.3346, 0.5751], ["C", 0.6632, 0.6647, 0.572], ["C", 0.8308, 0.9983, 0.575], ["C", 0.6626, 0.1622, 0.574], ["C", 0.8329, 0.4981, 0.5743], ["C", 0.9943, 0.8296, 0.5743], ["C", 0.9975, 0.3326, 0.5742], ["Si", 0.1674, 0.6688, 0.5346], ["Si", 0.3324, 0.9998, 0.5346], ["Si", 0.1663, 0.1661, 0.5339], ["Si", 0.3324, 0.4996, 0.534], ["Si", 0.4986, 0.8319, 0.5346], ["Si", 0.5016, 0.3334, 0.5341], ["Si", 0.6658, 0.6663, 0.5326], ["Si", 0.8329, 0.9998, 0.5338], ["Si", 0.6656, 0.166, 0.5337], ["Si", 0.8331, 0.4993, 0.5337], ["Si", 0.9995, 0.8324, 0.5337], ["Si", 0.9997, 0.3333, 0.5339], ["C", 0.1667, 0.5, 0.5204], ["C", 0.3333, 0.8333, 0.5204], ["C", 0.1667, 1.0, 0.5204], ["C", 0.3333, 0.3333, 0.5204], ["C", 0.5, 0.6667, 0.5204], ["C", 0.5, 0.1667, 0.5204], ["C", 0.6667, 0.5, 0.5204], ["C", 0.8333, 0.8333, 0.5204], ["C", 0.6667, 1.0, 0.5204], ["C", 0.8333, 0.3333, 0.5204], ["C", 0.0, 0.6667, 0.5204], ["C", 0.0, 0.1667, 0.5204], ["Si", 0.1667, 0.5, 0.4798], ["Si", 0.3333, 0.8333, 0.4798], ["Si", 0.1667, 1.0, 0.4798], ["Si", 0.3333, 0.3333, 0.4798], ["Si", 0.5, 0.6667, 0.4798], ["Si", 0.5, 0.1667, 0.4798], ["Si", 0.6667, 0.5, 0.4798], ["Si", 0.8333, 0.8333, 0.4798], ["Si", 0.6667, 1.0, 0.4798], ["Si", 0.8333, 0.3333, 0.4798], ["Si", 0.0, 0.6667, 0.4798], ["Si", 0.0, 0.1667, 0.4798], ["C", 0.1667, 0.6667, 0.4663], ["C", 0.3333, 0.0, 0.4663], ["C", 0.1667, 0.1667, 0.4663], ["C", 0.3333, 0.5, 0.4663], ["C", 0.5, 0.8333, 0.4663], ["C", 0.5, 0.3333, 0.4663], ["C", 0.6667, 0.6667, 0.4663], ["C", 0.8333, 0.0, 0.4663], ["C", 0.6667, 0.1667, 0.4663], ["C", 0.8333, 0.5, 0.4663], ["C", 0.0, 0.8333, 0.4663], ["C", 0.0, 0.3333, 0.4663], ["Si", 0.1667, 0.6667, 0.4258], ["Si", 0.3333, 0.0, 0.4258], ["Si", 0.1667, 0.1667, 0.4258], ["Si", 0.3333, 0.5, 0.4258], ["Si", 0.5, 0.8333, 0.4258], ["Si", 0.5, 0.3333, 0.4258], ["Si", 0.6667, 0.6667, 0.4258], ["Si", 0.8333, 0.0, 0.4258], ["Si", 0.6667, 0.1667, 0.4258], ["Si", 0.8333, 0.5, 0.4258], ["Si", 0.0, 0.8333, 0.4258], ["Si", 0.0, 0.3333, 0.4258], ["C", 1.0, 0.5, 0.4124], ["C", 0.1667, 0.8333, 0.4124], ["C", 0.0, 0.0, 0.4124], ["C", 0.1667, 0.3333, 0.4124], ["C", 0.3333, 0.6667, 0.4124], ["C", 0.3333, 0.1667, 0.4124], ["C", 0.5, 0.5, 0.4124], ["C", 0.6667, 0.8333, 0.4124], ["C", 0.5, 1.0, 0.4124], ["C", 0.6667, 0.3333, 0.4124], ["C", 0.8333, 0.6667, 0.4124], ["C", 0.8333, 0.1667, 0.4124], ["Si", 1.0, 0.5, 0.3718], ["Si", 0.1667, 0.8333, 0.3718], ["Si", 0.0, 0.0, 0.3718], ["Si", 0.1667, 0.3333, 0.3718], ["Si", 0.3333, 0.6667, 0.3718], ["Si", 0.3333, 0.1667, 0.3718], ["Si", 0.5, 0.5, 0.3718], ["Si", 0.6667, 0.8333, 0.3718], ["Si", 0.5, 1.0, 0.3718], ["Si", 0.6667, 0.3333, 0.3718], ["Si", 0.8333, 0.6667, 0.3718], ["Si", 0.8333, 0.1667, 0.3718], ["C", 0.1667, 0.6667, 0.3583], ["C", 0.3333, 0.0, 0.3583], ["C", 0.1667, 0.1667, 0.3583], ["C", 0.3333, 0.5, 0.3583], ["C", 0.5, 0.8333, 0.3583], ["C", 0.5, 0.3333, 0.3583], ["C", 0.6667, 0.6667, 0.3583], ["C", 0.8333, 0.0, 0.3583], ["C", 0.6667, 0.1667, 0.3583], ["C", 0.8333, 0.5, 0.3583], ["C", 0.0, 0.8333, 0.3583], ["C", 0.0, 0.3333, 0.3583], ["H", 0.1667, 0.6667, 0.3353], ["H", 0.3333, 0.0, 0.3353], ["H", 0.1667, 0.1667, 0.3353], ["H", 0.3333, 0.5, 0.3353], ["H", 0.5, 0.8333, 0.3353], ["H", 0.5, 0.3333, 0.3353], ["H", 0.6667, 0.6667, 0.3353], ["H", 0.8333, 0.0, 0.3353], ["H", 0.6667, 0.1667, 0.3353], ["H", 0.8333, 0.5, 0.3353], ["H", 0.0, 0.8333, 0.3353], ["H", 0.0, 0.3333, 0.3353], ["Si", 0.9981, 0.5006, 0.9992], ["Si", 0.1673, 0.8374, 0.0001], ["Si", 0.9989, 0.9963, 0.9989], ["Si", 0.1635, 0.3354, 0.9988], ["Si", 0.3336, 0.6697, 0.9995], ["Si", 0.3402, 0.1785, 0.9978], ["Si", 0.5018, 0.5007, 0.0], ["Si", 0.6674, 0.8365, 0.9992], ["Si", 0.5022, 0.0027, 0.0008], ["Si", 0.6719, 0.3362, 0.0014], ["Si", 0.8362, 0.6661, 0.0018], ["Si", 0.8345, 0.1656, 0.0001], ["C", 0.1657, 0.6685, 0.0129], ["C", 0.335, 0.0064, 0.012], ["C", 0.1678, 0.168, 0.0114], ["C", 0.3337, 0.5012, 0.0124], ["C", 0.4999, 0.8345, 0.0138], ["C", 0.5026, 0.3361, 0.0139], ["C", 0.6669, 0.6682, 0.0127], ["C", 0.8349, 0.0001, 0.0135], ["C", 0.6683, 0.1663, 0.0139], ["C", 0.8355, 0.5007, 0.015], ["C", 0.0018, 0.8343, 0.0143], ["C", 0.9984, 0.3342, 0.0134], ["Si", 0.1662, 0.6669, 0.0535], ["Si", 0.3337, 0.0019, 0.0534], ["Si", 0.1672, 0.167, 0.0529], ["Si", 0.3335, 0.5004, 0.0533], ["Si", 0.5003, 0.8336, 0.0539], ["Si", 0.5001, 0.3337, 0.054], ["Si", 0.6664, 0.6671, 0.0536], ["Si", 0.8339, 0.0002, 0.0537], ["Si", 0.6674, 0.1664, 0.0541], ["Si", 0.8343, 0.5002, 0.0545], ["Si", 0.0008, 0.8338, 0.0542], ["Si", 0.9996, 0.3336, 0.0537], ["C", 0.1667, 0.5, 0.0674], ["C", 0.3333, 0.8333, 0.0674], ["C", 0.1667, 1.0, 0.0674], ["C", 0.3333, 0.3333, 0.0674], ["C", 0.5, 0.6667, 0.0674], ["C", 0.5, 0.1667, 0.0674], ["C", 0.6667, 0.5, 0.0674], ["C", 0.8333, 0.8333, 0.0674], ["C", 0.6667, 1.0, 0.0674], ["C", 0.8333, 0.3333, 0.0674], ["C", 0.0, 0.6667, 0.0674], ["C", 0.0, 0.1667, 0.0674], ["Si", 0.1667, 0.5, 0.108], ["Si", 0.3333, 0.8333, 0.108], ["Si", 0.1667, 1.0, 0.108], ["Si", 0.3333, 0.3333, 0.108], ["Si", 0.5, 0.6667, 0.108], ["Si", 0.5, 0.1667, 0.108], ["Si", 0.6667, 0.5, 0.108], ["Si", 0.8333, 0.8333, 0.108], ["Si", 0.6667, 1.0, 0.108], ["Si", 0.8333, 0.3333, 0.108], ["Si", 0.0, 0.6667, 0.108], ["Si", 0.0, 0.1667, 0.108], ["C", 0.1667, 0.6667, 0.1215], ["C", 0.3333, 0.0, 0.1215], ["C", 0.1667, 0.1667, 0.1215], ["C", 0.3333, 0.5, 0.1215], ["C", 0.5, 0.8333, 0.1215], ["C", 0.5, 0.3333, 0.1215], ["C", 0.6667, 0.6667, 0.1215], ["C", 0.8333, 0.0, 0.1215], ["C", 0.6667, 0.1667, 0.1215], ["C", 0.8333, 0.5, 0.1215], ["C", 0.0, 0.8333, 0.1215], ["C", 0.0, 0.3333, 0.1215], ["Si", 0.1667, 0.6667, 0.162], ["Si", 0.3333, 0.0, 0.162], ["Si", 0.1667, 0.1667, 0.162], ["Si", 0.3333, 0.5, 0.162], ["Si", 0.5, 0.8333, 0.162], ["Si", 0.5, 0.3333, 0.162], ["Si", 0.6667, 0.6667, 0.162], ["Si", 0.8333, 0.0, 0.162], ["Si", 0.6667, 0.1667, 0.162], ["Si", 0.8333, 0.5, 0.162], ["Si", 0.0, 0.8333, 0.162], ["Si", 0.0, 0.3333, 0.162], ["C", 1.0, 0.5, 0.1754], ["C", 0.1667, 0.8333, 0.1754], ["C", 0.0, 0.0, 0.1754], ["C", 0.1667, 0.3333, 0.1754], ["C", 0.3333, 0.6667, 0.1754], ["C", 0.3333, 0.1667, 0.1754], ["C", 0.5, 0.5, 0.1754], ["C", 0.6667, 0.8333, 0.1754], ["C", 0.5, 1.0, 0.1754], ["C", 0.6667, 0.3333, 0.1754], ["C", 0.8333, 0.6667, 0.1754], ["C", 0.8333, 0.1667, 0.1754], ["Si", 1.0, 0.5, 0.216], ["Si", 0.1667, 0.8333, 0.216], ["Si", 0.0, 0.0, 0.216], ["Si", 0.1667, 0.3333, 0.216], ["Si", 0.3333, 0.6667, 0.216], ["Si", 0.3333, 0.1667, 0.216], ["Si", 0.5, 0.5, 0.216], ["Si", 0.6667, 0.8333, 0.216], ["Si", 0.5, 1.0, 0.216], ["Si", 0.6667, 0.3333, 0.216], ["Si", 0.8333, 0.6667, 0.216], ["Si", 0.8333, 0.1667, 0.216], ["C", 0.1667, 0.6667, 0.2296], ["C", 0.3333, 0.0, 0.2296], ["C", 0.1667, 0.1667, 0.2296], ["C", 0.3333, 0.5, 0.2296], ["C", 0.5, 0.8333, 0.2296], ["C", 0.5, 0.3333, 0.2296], ["C", 0.6667, 0.6667, 0.2296], ["C", 0.8333, 0.0, 0.2296], ["C", 0.6667, 0.1667, 0.2296], ["C", 0.8333, 0.5, 0.2296], ["C", 0.0, 0.8333, 0.2296], ["C", 0.0, 0.3333, 0.2296], ["H", 0.1667, 0.6667, 0.2525], ["H", 0.3333, 0.0, 0.2525], ["H", 0.1667, 0.1667, 0.2525], ["H", 0.3333, 0.5, 0.2525], ["H", 0.5, 0.8333, 0.2525], ["H", 0.5, 0.3333, 0.2525], ["H", 0.6667, 0.6667, 0.2525], ["H", 0.8333, 0.0, 0.2525], ["H", 0.6667, 0.1667, 0.2525], ["H", 0.8333, 0.5, 0.2525], ["H", 0.0, 0.8333, 0.2525], ["H", 0.0, 0.3333, 0.2525], ["P", 0.9672, 0.0575, 0.899], ["Sn", 0.9303, 0.1505, 0.8332], ["O", 0.6651, 0.8441, 0.9647], ["Sn", 0.1342, 0.4856, 0.6499], ["O", 0.9441, 0.8057, 0.663], ["O", 0.7332, 0.0737, 0.8444], ["O", 0.8746, 0.0385, 0.7335], ["O", 0.0389, 0.9695, 0.9084], ["O", 0.1785, 0.0731, 0.7544], ["O", 0.0988, 0.557, 0.8164], ["O", 0.1537, 0.0553, 0.6641], ["O", 0.1262, 0.3078, 0.8258], ["O", 0.4428, 0.2247, 0.7677], ["O", 0.224, 0.4001, 0.6746], ["O", 0.2649, 0.3251, 0.7722], ["O", 0.5403, 0.8697, 0.6639], ["P", 0.4968, 0.3327, 0.7082], ["O", 0.814, 0.1594, 0.6222], ["O", 0.2882, 0.659, 0.7702], ["O", 0.9795, 0.5459, 0.883], ["P", 0.9225, 0.4034, 0.7538], ["O", 0.3498, 0.2908, 0.7248], ["O", 0.4302, 0.5474, 0.806], ["O", 0.8298, 0.3086, 0.9199], ["Sn", 0.3369, 0.8301, 0.9406], ["O", 0.5385, 0.2183, 0.7151], ["O", 0.3288, 0.6759, 0.9648], ["O", 0.5697, 0.3738, 0.9235], ["O", 0.1692, 0.5241, 0.9128], ["O", 0.5452, 0.542, 0.8524], ["Sn", 0.2061, 0.4658, 0.7949], ["O", 0.9018, 0.3374, 0.6622], ["Sn", 0.0191, 0.3492, 0.9366], ["O", 0.142, 0.8668, 0.6253], ["P", 0.3017, 0.805, 0.7788], ["O", 0.9881, 0.4917, 0.9638], ["O", 0.4281, 0.1749, 0.825], ["O", 0.383, 0.9256, 0.7573], ["O", 0.341, 0.3699, 0.9214], ["O", 0.3551, 0.8417, 0.8104], ["P", 0.5017, 0.9814, 0.6573], ["O", 0.502, 0.0005, 0.9653], ["O", 0.8951, 0.998, 0.8036], ["O", 0.7844, 0.2807, 0.7422], ["O", 0.1272, 0.6152, 0.6808], ["O", 0.1524, 0.338, 0.9645], ["O", 0.6577, 0.5119, 0.807], ["P", 0.7909, 0.8498, 0.7915], ["O", 0.1628, 0.7554, 0.9146], ["O", 0.6652, 0.7876, 0.7164], ["O", 0.8491, 0.6578, 0.9674], ["O", 0.1476, 0.7941, 0.7815], ["O", 0.788, 0.6434, 0.6208], ["O", 0.6484, 0.1418, 0.6631], ["Sn", 0.8701, 0.5297, 0.8128], ["O", 0.6392, 0.1187, 0.7892], ["O", 0.3651, 0.2171, 0.9616], ["Sn", 0.1736, 0.7548, 0.8362], ["Sn", 0.271, 0.2678, 0.6546], ["Sn", 0.6804, 0.0009, 0.9389], ["O", 0.0079, 0.5125, 0.6217], ["O", 0.7069, 0.3226, 0.6241], ["O", 0.4933, 0.9988, 0.6231], ["O", 0.8926, 0.5139, 0.7697], ["O", 0.3454, 0.2026, 0.6224], ["O", 0.6874, 0.856, 0.7684], ["O", 0.0215, 0.4852, 0.7267], ["O", 0.153, 0.3205, 0.6225], ["O", 0.5052, 0.8977, 0.9152], ["O", 0.9897, 0.9716, 0.9646], ["O", 0.8835, 0.5757, 0.6988], ["O", 0.6798, 0.3357, 0.9675], ["P", 0.7736, 0.2478, 0.6437], ["O", 0.4548, 0.3223, 0.6764], ["P", 0.365, 0.1011, 0.8541], ["O", 0.9723, 0.715, 0.832], ["O", 0.8092, 0.9837, 0.9098], ["P", 0.3093, 0.228, 0.7573], ["P", 0.1293, 0.6195, 0.8939], ["O", 0.2465, 0.6915, 0.8701], ["Sn", 0.0595, 0.8592, 0.7518], ["O", 0.7897, 0.3498, 0.8329], ["P", 0.7185, 0.9239, 0.7351], ["Sn", 0.7752, 0.6886, 0.7012], ["Sn", 0.9844, 0.8164, 0.9388], ["P", 0.5708, 0.5759, 0.8202], ["O", 0.671, 0.7973, 0.6221], ["O", 0.4915, 0.0837, 0.8662], ["O", 0.3781, 0.9815, 0.6714], ["Sn", 0.3393, 0.3925, 0.8753], ["O", 0.5024, 0.4872, 0.9644], ["O", 0.8546, 0.6485, 0.9148], ["O", 0.2253, 0.9539, 0.8515], ["O", 0.9907, 0.9839, 0.6224], ["O", 0.8781, 0.7847, 0.779], ["O", 0.0141, 0.3586, 0.7715], ["P", 0.4452, 0.3595, 0.9419], ["Sn", 0.5679, 0.1286, 0.7516], ["O", 0.8375, 0.1591, 0.9644], ["O", 0.9769, 0.0607, 0.8662], ["Sn", 0.6168, 0.1576, 0.829], ["O", 0.9354, 0.8496, 0.7211], ["O", 0.6183, 0.9857, 0.7312], ["Sn", 0.7874, 0.4605, 0.9344], ["O", 0.1724, 0.8493, 0.9641], ["O", 0.5184, 0.5241, 0.6217], ["O", 0.6839, 0.752, 0.8158], ["O", 0.3045, 0.636, 0.6248], ["O", 0.6109, 0.4875, 0.7161], ["P", 0.66, 0.6559, 0.634], ["O", 0.3316, 0.1978, 0.8736], ["P", 0.0581, 0.9235, 0.6455], ["O", 0.0482, 0.2153, 0.9094], ["O", 0.123, 0.7525, 0.7234], ["O", 0.6524, 0.644, 0.6657], ["P", 0.0383, 0.6131, 0.7064]]}, "definitions": "The barrier for holes is the channel's valence edge less the insulator's, and that for electrons is the insulator's conduction edge less the channel's. By our own rule, the glass's valence edge passes over one filled level for every 20 anions, which in oxides usually puts it 0.2 to 0.7 eV under the highest, and with nitrogen can put it further. Its conduction edge passes over up to as many empty levels that are spread over fewer than ten atoms.", "notes_on_the_results": {"why_null": "Most of this design's stacks have no gap, so charge can cross their interfaces and pin the line-up. The mean barriers are left null, as are those of each stack with no gap."}, "run_times": ["r²SCAN and HSE06 on the channel's crystal (8 atoms): 8 s on 16 vCPUs (Intel Xeon).", "melt, quench and vibrations of the glass with PET-MAD, 6 runs (104 atoms): 1,321 to 2,279 s each on 4 vCPUs (AMD EPYC, Intel Xeon).", "r²SCAN relaxation of the glass in the DFT code, 6 runs (104 atoms): 208 to 545 s each on 16 vCPUs (AMD EPYC, Intel Xeon).", "levels of the glass in the DFT code, once with HSE06 and twice with dielectric-dependent PBE0, 6 runs (104 atoms): 262 to 427 s each on 16 vCPUs (AMD EPYC, Intel Xeon).", "melt and quench of the insulator on the channel with PET-MAD, 10 runs (284 atoms): 820 to 1,860 s each on 16 vCPUs (AMD EPYC, Intel Xeon).", "r²SCAN relaxation of the stack in the DFT code, 10 runs (380 atoms): 217 to 698 s each on 16 vCPUs (AMD EPYC, Intel Xeon)."]}